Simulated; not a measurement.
{"material": "RuAl(110) on Y-ended YB₂(11−21) (aluminium diboride structure)", "family": "metal films on borides", "design": {"metal": "RuAl(110)", "substrate": "YB2(11-21):Y"}, "interface": "RuAl(110) on Y-ended YB₂(11−21) (aluminium diboride structure)", "metal_structure": "caesium chloride", "model": "A clean film on a clean face, at 0 K. It is strained to a common cell with at least six of its atoms to a layer, and never to a smaller one or a multiple of that, even where the two lattices match, so it usually meets the face at many different sites. The work of adhesion is the work to part them, or twice the metal's surface energy if that is less. The contact angle follows from it by the Young–Dupré equation.", "method": "r²SCAN+rVV10 with PAW at 450 eV, in the DFT code. The learned potential PET-MAD searched for the face's reconstruction and the film's placing, and DFT relaxed the lowest that it found, with the ceramic's lower half held and the film's outer layers rigid. There is no dipole correction. Each material's crystal and surface energy, and an insulator's band edges, were calculated once beforehand, and aren't among this design's timed runs.", "check_against_measurements": {"summary": "The work of adhesion was compared with published wetting, mostly read at second hand (Samsonov 1973, Passerone 2006 and 2007, and others). Nearly all is of liquid drops, whose works were divided by 0.78, the median ratio of the liquids' measured tensions to the calculated surface energies. On 18 pairs, changes were 1.21 J/m² off, against 1.36 for predicting none. All 18 were calculated to wet fully, though 13 were measured at over 90°, perhaps on oxidised faces. Each value is then twice the metal's surface energy, whatever the substrate. With one disputed pair, Cu on TiB₂, the method is no better than predicting no change. The height is unchecked. Those pairs are all on TiB₂, ZrB₂ and HfB₂, so the other borides are unchecked, as are films of Sb, Bi and compounds.", "properties": {"work of adhesion": {"bar": "missed, with an error in a change of 1.21 J/m² where at most 0.45 was allowed, and 55% of signs right where 80% were needed", "least_change_taken_as_resolved": "1.3 J/m²"}}}, "warnings": ["This face's ending names its highest atoms, or an ionic crystal's highest cation, which needn't make up its whole outer plane.", "The film is perfectly ordered, and none of its elements is let gather at a face. Its contact angle is only formal."], "caution": "Some of these results are doubtful; see the notes after them.", "work_of_adhesion_J_per_m2": 2.48, "work_to_part_J_per_m2": 2.48, "work_to_part_before_sides_relax_J_per_m2": 3.83, "work_to_part_by_PET_MAD_J_per_m2": 2.05, "given_back_as_sides_relax_J_per_m2": {"film": 1.19, "ceramic": 0.15}, "contact_angle_degrees": 95, "metal_surface_energy_J_per_m2": 2.7, "ceramic_surface_energy_mean_of_both_faces_J_per_m2": 2.2, "first_layer_above_highest_ceramic_atom_angstrom": 1.99, "first_layer_to_nearest_ceramic_atom": {"Al–Y": {"least_angstrom": 2.66, "mean_angstrom": 3.02, "film_atoms": 6, "film_atoms_near_the_least": 3, "near_means_within_angstrom": 0.35}, "Al–B": {"least_angstrom": 2.92, "mean_angstrom": 3.47, "film_atoms": 6, "film_atoms_near_the_least": 2, "near_means_within_angstrom": 0.35}, "Ru–Y": {"least_angstrom": 2.46, "mean_angstrom": 2.83, "film_atoms": 6, "film_atoms_near_the_least": 3, "near_means_within_angstrom": 0.35}, "Ru–B": {"least_angstrom": 2.17, "mean_angstrom": 3.0, "film_atoms": 6, "film_atoms_near_the_least": 2, "near_means_within_angstrom": 0.35}}, "in_the_top_angstrom_of_a_cell_of_the_bare_face": "1 Y and 2 B", "area_angstrom2": 71.8, "film_principal_strains": [-0.0038, -0.0416], "angle_as_laid_between_film_shortest_in_plane_bond_and_face_shortest_repeat_degrees": 0.0, "k_mesh": [5, 2, 1], "crystals": ["YB₂ is indexed in P6/mmm, with a = 3.294 Å, c = 3.857 Å, as DFT relaxed it. It started from the Crystallography Open Database's entry 1510853, which PET-MAD relaxed first.", "RuAl is indexed in Pm-3m, with a = 2.977 Å, as DFT relaxed it. It started from the Crystallography Open Database's entry 1527371, which PET-MAD relaxed first."], "structure_relaxed_by_PET_MAD": {"cell_angstrom": [[1.863, -4.718, 0.0], [13.355, 4.718, 0.0], [0.0, 0.0, 27.646]], "elements": ["Y", "Y", "Y", "B", "B", "B", "B", "B", "B", "Y", "Y", "Y", "B", "B", "B", "B", "B", "B", "Y", "Y", "Y", "B", "B", "B", "B", "B", "B", "Y", "Y", "Y", "B", "B", "B", "B", "B", "B", "Y", "Y", "Y", "B", "B", "B", "B", "B", "B", "Y", "Y", "Y", "B", "B", "B", "B", "B", "B", "Al", "Al", "Al", "Al", "Al", "Al", "Ru", "Ru", "Ru", "Ru", "Ru", "Ru", "Al", "Al", "Al", "Al", "Al", "Al", "Ru", "Ru", "Ru", "Ru", "Ru", "Ru", "Al", "Al", "Al", "Al", "Al", "Al", "Ru", "Ru", "Ru", "Ru", "Ru", "Ru", "Al", "Al", "Al", "Al", "Al", "Al", "Ru", "Ru", "Ru", "Ru", "Ru", "Ru"], "positions_angstrom": [[12.229, 2.046, 13.454], [3.94, -2.666, 13.479], [6.958, 2.139, 13.533], [13.871, -0.133, 12.638], [3.623, -0.075, 12.659], [8.682, 0.038, 12.699], [9.708, 1.386, 12.667], [1.462, -3.476, 12.634], [4.564, 1.335, 12.561], [11.195, -0.717, 12.294], [1.126, -0.782, 12.215], [6.119, -0.717, 12.184], [11.866, 3.423, 11.266], [3.611, -1.288, 11.271], [8.663, -1.234, 11.3], [10.771, 1.849, 11.264], [2.521, -2.922, 11.258], [5.675, 1.85, 11.262], [13.33, 1.255, 10.512], [5.021, -3.453, 10.467], [8.234, 1.31, 10.517], [10.763, 0.692, 9.793], [2.493, -4.049, 9.777], [5.701, 0.686, 9.783], [12.941, 3.854, 9.788], [4.659, -0.856, 9.797], [9.726, -0.829, 9.825], [10.422, 3.262, 9.006], [2.14, -1.456, 9.006], [7.212, -1.456, 9.006], [11.887, 1.14, 8.278], [3.605, -3.578, 8.278], [6.814, 1.14, 8.278], [12.918, 2.671, 8.316], [4.636, -2.047, 8.316], [7.846, 2.671, 8.316], [14.478, 0.584, 7.358], [4.333, 0.584, 7.358], [9.405, 0.584, 7.358], [11.895, 0.076, 6.926], [1.75, 0.076, 6.926], [6.822, 0.076, 6.926], [11.606, -1.252, 5.886], [1.461, -1.252, 5.886], [6.534, -1.252, 5.886], [12.118, 2.36, 5.53], [3.836, -2.358, 5.53], [7.045, 2.36, 5.53], [13.877, 3.162, 7.083], [5.595, -1.556, 7.083], [10.668, -1.556, 7.083], [12.735, -0.14, 5.5], [2.59, -0.14, 5.5], [7.662, -0.14, 5.5], [9.414, -5.001, 15.668], [10.428, -1.062, 15.735], [13.091, -1.806, 15.92], [15.98, -2.256, 15.739], [16.83, 1.297, 16.012], [6.646, -4.322, 15.568], [5.67, -1.978, 15.656], [8.473, -2.658, 15.988], [11.393, -3.518, 14.814], [12.359, 0.582, 15.783], [14.744, 0.104, 14.672], [17.912, -0.833, 15.337], [6.948, -2.214, 17.96], [9.844, -3.02, 18.009], [12.655, -3.774, 17.898], [13.652, 0.156, 17.944], [16.48, -0.584, 17.95], [19.345, -1.424, 17.804], [7.912, -4.603, 17.877], [8.91, -0.619, 17.844], [11.71, -1.418, 17.903], [14.567, -2.185, 17.886], [15.487, 1.792, 17.88], [18.416, 0.916, 17.874], [9.319, -4.954, 20.04], [10.303, -1.022, 20.04], [13.15, -1.808, 20.04], [15.996, -2.595, 20.04], [16.98, 1.337, 20.04], [6.472, -4.167, 20.04], [5.541, -1.808, 20.04], [8.388, -2.595, 20.04], [11.234, -3.381, 20.04], [12.218, 0.551, 20.04], [15.065, -0.236, 20.04], [17.912, -1.022, 20.04], [6.964, -2.201, 22.146], [9.811, -2.988, 22.146], [12.658, -3.774, 22.146], [13.641, 0.158, 22.146], [16.488, -0.629, 22.146], [19.335, -1.415, 22.146], [7.896, -4.56, 22.146], [8.879, -0.629, 22.146], [11.726, -1.415, 22.146], [14.573, -2.201, 22.146], [15.557, 1.73, 22.146], [18.403, 0.944, 22.146]]}, "structure_relaxed_by_DFT": {"cell_angstrom": [[1.863, -4.718, 0.0], [13.355, 4.718, 0.0], [0.0, 0.0, 27.646]], "elements": ["Y", "Y", "Y", "B", "B", "B", "B", "B", "B", "Y", "Y", "Y", "B", "B", "B", "B", "B", "B", "Y", "Y", "Y", "B", "B", "B", "B", "B", "B", "Y", "Y", "Y", "B", "B", "B", "B", "B", "B", "Y", "Y", "Y", "B", "B", "B", "B", "B", "B", "Y", "Y", "Y", "B", "B", "B", "B", "B", "B", "Al", "Al", "Al", "Al", "Al", "Al", "Ru", "Ru", "Ru", "Ru", "Ru", "Ru", "Al", "Al", "Al", "Al", "Al", "Al", "Ru", "Ru", "Ru", "Ru", "Ru", "Ru", "Al", "Al", "Al", "Al", "Al", "Al", "Ru", "Ru", "Ru", "Ru", "Ru", "Ru", "Al", "Al", "Al", "Al", "Al", "Al", "Ru", "Ru", "Ru", "Ru", "Ru", "Ru"], "positions_angstrom": [[12.245, 2.072, 13.39], [3.933, -2.712, 13.397], [7.009, 2.128, 13.481], [13.895, -0.142, 12.566], [3.641, -0.129, 12.672], [8.722, 0.015, 12.646], [9.746, 1.369, 12.626], [1.492, -3.499, 12.56], [4.593, 1.306, 12.592], [11.244, -0.731, 12.269], [1.143, -0.789, 12.174], [6.157, -0.746, 12.176], [11.888, 3.408, 11.218], [3.621, -1.305, 11.24], [8.676, -1.244, 11.272], [10.798, 1.84, 11.239], [2.543, -2.924, 11.224], [5.683, 1.828, 11.252], [13.341, 1.243, 10.48], [5.051, -3.465, 10.463], [8.245, 1.295, 10.501], [10.77, 0.686, 9.761], [2.504, -4.043, 9.736], [5.713, 0.683, 9.761], [12.956, 3.851, 9.739], [4.676, -0.867, 9.767], [9.743, -0.835, 9.781], [10.422, 3.262, 9.006], [2.14, -1.456, 9.006], [7.212, -1.456, 9.006], [11.887, 1.14, 8.278], [3.605, -3.578, 8.278], [6.814, 1.14, 8.278], [12.918, 2.671, 8.316], [4.636, -2.047, 8.316], [7.846, 2.671, 8.316], [14.478, 0.584, 7.358], [4.333, 0.584, 7.358], [9.405, 0.584, 7.358], [11.895, 0.076, 6.926], [1.75, 0.076, 6.926], [6.822, 0.076, 6.926], [11.606, -1.252, 5.886], [1.461, -1.252, 5.886], [6.534, -1.252, 5.886], [12.118, 2.36, 5.53], [3.836, -2.358, 5.53], [7.045, 2.36, 5.53], [13.877, 3.162, 7.083], [5.595, -1.556, 7.083], [10.668, -1.556, 7.083], [12.735, -0.14, 5.5], [2.59, -0.14, 5.5], [7.662, -0.14, 5.5], [9.423, -4.93, 15.567], [10.437, -1.066, 15.656], [13.116, -1.737, 15.83], [15.952, -2.184, 15.66], [16.882, 1.256, 15.921], [6.614, -4.345, 15.353], [5.715, -1.961, 15.512], [8.394, -2.618, 15.891], [11.467, -3.452, 14.793], [12.344, 0.632, 15.713], [14.732, 0.15, 14.635], [17.918, -0.889, 15.131], [6.92, -2.155, 17.868], [9.853, -3.004, 17.9], [12.644, -3.746, 17.818], [13.65, 0.184, 17.873], [16.479, -0.545, 17.875], [19.376, -1.434, 17.683], [7.893, -4.545, 17.726], [8.915, -0.609, 17.708], [11.719, -1.386, 17.796], [14.565, -2.162, 17.789], [15.478, 1.83, 17.736], [18.445, 0.906, 17.753], [9.32, -4.93, 19.918], [10.303, -0.999, 19.918], [13.15, -1.785, 19.918], [15.997, -2.571, 19.918], [16.981, 1.36, 19.918], [6.473, -4.144, 19.918], [5.541, -1.785, 19.918], [8.388, -2.571, 19.918], [11.235, -3.358, 19.918], [12.219, 0.574, 19.918], [15.065, -0.212, 19.918], [17.912, -0.999, 19.918], [6.965, -2.178, 22.023], [9.812, -2.965, 22.023], [12.658, -3.751, 22.023], [13.642, 0.181, 22.023], [16.489, -0.606, 22.023], [19.336, -1.392, 22.023], [7.896, -4.537, 22.023], [8.88, -0.606, 22.023], [11.727, -1.392, 22.023], [14.574, -2.178, 22.023], [15.557, 1.754, 22.023], [18.404, 0.967, 22.023]]}, "notes_on_the_results": {"warnings": ["The first layer has been pulled out of shape. For 1 of its 6 Ru, the nearest atom of the film's other layers is 3.41 Å away, against 2.57 Å as it was laid. Parting the film just behind that layer wasn't calculated."]}, "run_times": ["search of a film's placings with PET-MAD (102 atoms): 86 s on 16 vCPUs (AMD EPYC).", "r²SCAN+rVV10 relaxation of a slab, 5 runs (48 to 102 atoms): 32 to 447 s each on 16 vCPUs (AMD EPYC, Intel Xeon)."]}